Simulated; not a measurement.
{"material": "amorphous Al₆₉Zn₁₈Si₁₃ oxide", "family": "silicate glasses and oxynitrides", "design": {"base": "Al", "second": "Si", "second_percent": 13, "third": "Zn", "third_percent": 18, "fourth": null, "fourth_percent": 0, "nitrogen": 0}, "nominal_atomic_percent": {"Al": 27.88, "O": 59.6, "Si": 5.25, "Zn": 7.27}, "method": "One cell of this glass, which learned potentials quenched from the melt and DFT then relaxed. One cell's values scatter about the glass's. Springs kept the hot anions from pairing. So fast a quench leaves more disorder than a real glass has, and the composition may really crystallise or unmix. VASP then calculated the cells in r²SCAN+rVV10 at one k-point, without spin. A cell counts as relaxed if no force is over 0.15 eV/Å. A learned potential proposes how the ions follow a strain or a field, and directions in which it slides are pinned. That can leave one cell's modulus a fifth too high. The moduli are Voigt's averages, an upper bound. Neighbours are counted within 1.32 times the cation's usual distance to its three nearest anions, and their means are over the cations. The mean bond length averages each kind of bond's median. The formation energy is from the elements' crystals and molecules, whose runs had their own cutoff and k-meshes, with no correction. The electrons' responses are plain r²SCAN's. The spectrum is of independent electrons on a finer mesh, with the empty bands raised by HSE06's shift. Tauc's line is fitted where α is 30,000 to 200,000 per cm, and no gap is given where it ends well below the cells' lowest transitions. The index is at 633 nm, from ε∞ in a finite field, with that spectrum's dispersion.", "check_against_measurements": {"summary": "Against measurements on dense films and bulk glasses of oxides and oxynitrides, this method's mean error, and its root-mean-square error in a change, were: density 1% low and 5% (45 cases); Young's modulus 18% low and 21% (29 cases); index 1% high and 3% (34 cases); dielectric constant κ 3% low and 37% (76 cases); Tauc gap 13% low and 23% (31 cases, and 1 with no value). Over amorphous materials of all sorts, they were 1% high and 2% for 50 bond lengths, and 1% high and 13% for 53 coordination numbers. No formation energy or thermal conductivity was compared.", "properties": {"density": {"bar": "met", "least_change_taken_as_resolved": "12%"}, "Young's modulus": {"bar": "missed, with an error in a change of 21% (23% among films), against a bar of 11% and 64% for predicting no change", "least_change_taken_as_resolved": "26%"}, "refractive index": {"bar": "missed, with an error in a change of 4.1% among films, against a bar of 3.5% and 19% for predicting no change", "least_change_taken_as_resolved": "7%"}, "dielectric constant κ": {"bar": "missed, with an error in a change of 37% (45% among films), against a bar of 15% and 90% for predicting no change", "least_change_taken_as_resolved": "57%"}, "Tauc gap": {"bar": "missed, with an error in a change of 23%, against a bar of 9% and 39% for predicting no change", "least_change_taken_as_resolved": "26%"}, "mean bond length": {"bar": "missed, with an error in a change of 2.7% among films, against a bar of 2% and 22% for predicting no change", "least_change_taken_as_resolved": "4%"}, "mean coordination number": {"bar": "missed, with an error in a change of 13% (15% among films), against a bar of 10% and 69% for predicting no change", "least_change_taken_as_resolved": "17%"}}}, "atoms_in_the_cell": {"Al": 28, "O": 60, "Si": 5, "Zn": 8}, "density_g_per_cm3": 3.393, "youngs_modulus_gpa": 130.672, "mean_coordination": 4.268, "mean_bond_length_angstrom": 1.809, "formation_energy_ev_per_atom": -2.9, "static_dielectric_constant": 8.271, "refractive_index": 1.687, "tauc_gap_ev": 4.442, "bulk_modulus_gpa": 105.266, "shear_modulus_gpa": 50.526, "electronic_dielectric_constant": 2.799, "hse06_gap_between_levels_at_gamma_ev": 4.746, "failures": [], "structure_from_the_learned_potential": {"cubic_cell_side_angstrom": 10.516, "positions_angstrom": {"Al": [[5.099, 8.473, 6.208], [0.419, 1.412, 10.41], [7.171, 1.353, 6.85], [10.003, 2.292, 8.068], [0.161, 7.598, 8.567], [10.435, 9.725, 6.898], [2.127, 1.091, 8.216], [5.223, 3.519, 5.216], [1.862, 5.64, 3.312], [3.651, 7.233, 3.974], [6.408, 4.919, 9.058], [1.033, 4.095, 1.317], [1.391, 4.392, 8.782], [5.211, 0.291, 9.222], [9.989, 6.598, 2.124], [9.111, 9.773, 1.982], [9.401, 3.309, 5.414], [0.481, 8.546, 4.258], [5.036, 7.669, 9.953], [7.397, 7.898, 0.526], [1.287, 1.047, 5.239], [5.758, 9.875, 1.784], [3.34, 5.763, 6.492], [7.651, 0.458, 3.828], [1.837, 6.527, 10.512], [8.345, 4.902, 0.779], [8.806, 5.097, 7.889], [7.837, 7.993, 7.917]], "O": [[2.355, 9.481, 1.425], [4.399, 10.076, 2.873], [0.026, 5.971, 3.759], [3.259, 7.414, 10.095], [8.755, 3.296, 3.771], [6.69, 1.758, 3.124], [5.671, 0.542, 0.421], [7.589, 0.387, 5.519], [2.124, 0.75, 3.565], [8.615, 2.496, 6.851], [5.365, 5.855, 10.176], [9.183, 6.826, 8.084], [10.049, 8.381, 2.734], [6.356, 4.15, 4.115], [8.028, 6.475, 4.447], [4.686, 10.18, 5.944], [1.78, 3.961, 2.915], [1.229, 6.445, 1.695], [1.603, 0.081, 9.672], [7.285, 9.685, 2.681], [7.248, 3.794, 1.579], [0.626, 8.12, 10.286], [0.426, 10.024, 5.216], [6.901, 7.69, 9.367], [5.722, 8.273, 1.009], [2.026, 4.661, 10.495], [1.166, 8.737, 7.668], [8.093, 4.791, 9.612], [5.728, 3.324, 9.317], [2.329, 8.596, 3.836], [7.066, 5.226, 7.417], [8.347, 6.641, 1.291], [1.32, 2.476, 9.043], [6.757, 0.59, 8.371], [1.146, 6.193, 8.842], [9.283, 0.579, 3.144], [4.678, 9.17, 8.927], [4.112, 2.26, 4.592], [9.078, 9.318, 7.957], [2.692, 1.222, 6.402], [10.233, 4.045, 8.205], [0.355, 2.471, 4.962], [9.5, 4.986, 6.017], [0.006, 10.444, 0.949], [4.311, 3.285, 1.586], [6.696, 8.019, 6.665], [0.434, 0.912, 7.29], [3.548, 6.14, 2.638], [5.118, 7.654, 4.661], [0.669, 2.396, 1.274], [2.793, 4.456, 7.649], [9.944, 4.794, 1.388], [3.851, 7.386, 7.0], [5.53, 2.167, 6.465], [2.501, 6.156, 4.939], [8.372, 9.322, 0.417], [9.415, 1.543, 9.535], [4.792, 4.966, 5.987], [3.852, 1.306, 8.653], [10.208, 7.654, 5.576]], "Si": [[9.483, 6.297, 5.005], [7.247, 3.263, 3.123], [4.267, 1.178, 5.847], [1.186, 9.531, 0.333], [2.824, 9.921, 2.916]], "Zn": [[2.943, 8.389, 8.369], [4.123, 3.254, 8.388], [10.329, 2.156, 2.992], [6.509, 6.199, 5.596], [5.721, 2.498, 0.61], [8.281, 10.505, 9.434], [4.37, 5.143, 1.194], [3.169, 2.56, 2.883]]}}, "structure_relaxed_by_dft": {"cubic_cell_side_angstrom": 10.52, "positions_angstrom": {"Al": [[5.107, 8.471, 6.207], [0.422, 1.417, 10.414], [7.173, 1.361, 6.862], [10.013, 2.301, 8.069], [0.158, 7.599, 8.573], [10.443, 9.741, 6.908], [2.133, 1.098, 8.226], [5.224, 3.519, 5.237], [1.863, 5.647, 3.312], [3.657, 7.232, 3.971], [6.413, 4.905, 9.054], [1.041, 4.094, 1.317], [1.391, 4.397, 8.785], [5.214, 0.286, 9.224], [9.997, 6.598, 2.121], [9.116, 9.772, 1.989], [9.404, 3.314, 5.414], [0.482, 8.557, 4.264], [5.039, 7.67, 9.954], [7.404, 7.901, 0.521], [1.284, 1.055, 5.26], [5.765, 9.871, 1.789], [3.332, 5.763, 6.495], [7.654, 0.456, 3.829], [1.839, 6.537, 10.516], [8.349, 4.906, 0.779], [8.806, 5.1, 7.888], [7.843, 8.001, 7.918]], "O": [[2.346, 9.502, 1.433], [4.404, 10.082, 2.872], [0.027, 5.968, 3.754], [3.261, 7.427, 10.103], [8.753, 3.295, 3.774], [6.702, 1.75, 3.093], [5.674, 0.528, 0.421], [7.579, 0.406, 5.519], [2.125, 0.751, 3.581], [8.62, 2.498, 6.856], [5.361, 5.855, 10.156], [9.184, 6.829, 8.084], [10.064, 8.384, 2.734], [6.355, 4.135, 4.127], [8.027, 6.473, 4.43], [4.677, 10.17, 5.948], [1.782, 3.965, 2.917], [1.23, 6.439, 1.689], [1.598, 0.09, 9.677], [7.291, 9.681, 2.688], [7.243, 3.808, 1.581], [0.622, 8.126, 10.291], [0.436, 10.027, 5.229], [6.908, 7.7, 9.368], [5.73, 8.275, 1.004], [2.033, 4.667, 10.499], [1.163, 8.744, 7.679], [8.1, 4.793, 9.612], [5.731, 3.314, 9.326], [2.329, 8.597, 3.837], [7.068, 5.207, 7.413], [8.364, 6.647, 1.282], [1.324, 2.486, 9.05], [6.758, 0.588, 8.376], [1.143, 6.196, 8.852], [9.289, 0.576, 3.15], [4.684, 9.167, 8.93], [4.119, 2.258, 4.601], [9.079, 9.33, 7.954], [2.694, 1.219, 6.411], [10.238, 4.055, 8.201], [0.357, 2.48, 4.97], [9.496, 4.991, 6.016], [10.517, 10.455, 0.948], [4.292, 3.273, 1.576], [6.704, 8.02, 6.665], [0.44, 0.923, 7.29], [3.547, 6.14, 2.633], [5.127, 7.65, 4.66], [0.685, 2.393, 1.276], [2.787, 4.456, 7.65], [9.951, 4.788, 1.38], [3.855, 7.385, 6.999], [5.532, 2.162, 6.477], [2.504, 6.16, 4.938], [8.377, 9.327, 0.422], [9.422, 1.555, 9.537], [4.784, 4.972, 5.991], [3.856, 1.302, 8.656], [10.212, 7.652, 5.571]], "Si": [[9.484, 6.298, 4.998], [7.247, 3.264, 3.121], [4.271, 1.172, 5.855], [1.181, 9.54, 0.337], [2.828, 9.928, 2.924]], "Zn": [[2.946, 8.401, 8.363], [4.11, 3.26, 8.414], [10.344, 2.152, 2.995], [6.504, 6.202, 5.58], [5.716, 2.486, 0.62], [8.283, 0.002, 9.455], [4.35, 5.133, 1.169], [3.162, 2.554, 2.892]]}}, "run_times": ["melt and quench on the learned potential PET-MAD-S 1.6 (with VASP's single points, to correct its pressure), 6 runs (99 to 102 atoms): 4,097 to 4,565 s each on 4 vCPUs (AMD EPYC).", "r²SCAN+rVV10 relaxation in VASP, 6 runs (99 to 102 atoms): 334 to 810 s each on 16 vCPUs (AMD EPYC, Intel Xeon).", "r²SCAN response to a field in VASP, 4 runs (99 to 102 atoms): 506 to 1,031 s each on 16 vCPUs (Intel Xeon).", "r²SCAN+rVV10 force constants in VASP, 4 runs (99 to 102 atoms): 761 to 1,131 s each on 16 vCPUs (AMD EPYC).", "r²SCAN+rVV10 elastic constants in VASP, 5 runs (99 to 102 atoms): 1,005 to 1,939 s each on 16 vCPUs (AMD EPYC, Intel Xeon).", "HSE06 levels in VASP, 4 runs (99 to 102 atoms): 124 to 178 s each on 16 vCPUs (AMD EPYC).", "r²SCAN optical spectrum in VASP, 4 runs (99 to 102 atoms): 425 to 583 s each on 16 vCPUs (AMD EPYC, Intel Xeon).", "r²SCAN+rVV10 elastic constants in VASP, with no result: 1,765 s on 16 vCPUs (AMD EPYC)."]}